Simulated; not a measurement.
{"step": "Ta(CH3)3Cl2* + SiI3* → Ta(CH3)3Cl* + SiClI3*", "face": "TaSi₂(10-12)", "about": "Part of a network of reactions for the thermal atomic layer deposition of TaSi2 on itself. The slab was cut from the crystal at rev-vdW-DF2's lattice (a = 4.800, c = 6.586 Å), and is 7.6 Å thick, with its lowest 52% of atoms held and Si outermost. In rev-vdW-DF2 it had the lowest surface energy of 24 endings of 6 low-index faces that aren't polar, each in its smallest cell, at chemical potentials midway between those of the film's equilibria with its two neighbouring solids. In rev-vdW-DF2's tests of this slab with Cl, CO and an adatom, a finer k-mesh than the energies' moved an energy of adsorption by up to 0.009 eV (0.6%), a wider cell (where the site was the same) by 0.01 eV (0.7%), and more held layers by 0.06 eV (3.8%), where the percentages are of those energies' mean size.", "method": "Plane-wave PAW DFT in our DFT code. rev-vdW-DF2 made the structures and vibrations, from starts that learned potentials proposed, and r²SCAN+rVV10, optB88-vdW and RPBE are single points on those structures. optB88-vdW is close kin to rev-vdW-DF2, so their agreement shows little, and RPBE has no dispersion, so it binds large fragments too weakly. A star marks what is adsorbed. Each fragment is alone in its cell on a clean face, where a film that grows is crowded and rough. Energies are electronic, with no zero-point energy unless they say so. The slab is Ta36Si80, with its lowest 60 atoms held, in a cell of 2.04 nm² by 27.5 Å, with a dipole correction. Its k-mesh is 2×2 shifted for structures and 2×2 shifted for energies, which are extrapolated from a Gaussian smearing of 0.2 eV. Each energy had a search for lower electronic states. rev-vdW-DF2's also tested for a magnet, and the other methods have spin only where it found one. Wavenumbers are with the slab held still, so by the reduced mass the stretch of a bond to one of its atoms is too low, by up to about half where that atom is much the lighter. Reactants and products are each at their lowest found, and apart, from runs that aren't among those timed here. For a metal complex that any cycle doses, a whole silane, H2, O2, O3 and N2O, that is only among the forms in which it lands from the gas. Atoms count as bonded within 1.22 times the sum of their covalent radii plus 0.1 Å, and hollows of different stacking aren't told apart.", "search": "The learned potential PET-MAD began 18 scans and 40 guesses with the bonds half made, and refined the lowest, which it also tried at 24 other places. Another learned potential climbed from 32 copies of the lowest tops. DFT tried 1 of the lowest paths, and a lower one may exist. Moves between sites and conformers are taken to be faster than the step. One calculator jumped between all these structures, which is the likely cause of any warning on its trajectory's energy.", "known_errors": ["Against 15 barriers of small molecules on Ru, Rh, Ir and NiAl, derived from measurements (three are those of functionals that match molecular beams, one of them RPBE), the mean absolute error was 0.41 eV (46% of the mean size) in rev-vdW-DF2, 0.50 (55%) in r²SCAN+rVV10, 0.35 (39%) in optB88-vdW and 0.16 (18%) in RPBE. On average rev-vdW-DF2 put the 7 from the gas 0.56 eV (77%) too low, the 5 splittings on the surface 0.29 eV (31%) too low and the 3 recombinations 0.28 eV (22%) too high. In rev-vdW-DF2, 29 differences between them of over 0.2 eV (0.87 on average) were 58% off, and 86% had the right sign. So rev-vdW-DF2 missed our pass mark (0.2 eV and 25%, with differences under 50% off and 85% right in sign). RPBE met it. Trends between faces are barely tested. No measured case had a halogen, a precursor or a large ligand, or was on Mo or a silicide.", "In all 26 whole reactions that were checked against tabulated enthalpies (of metal halides, carbonyls and RuO₄), all four methods put the way from the gaseous precursor to the film too far uphill, by a mean 1.6 to 1.9 eV a molecule (47% to 57% of the mean size). Their spread doesn't show this error, and how it's shared among the steps is unknown.", "A random 162 steps were searched again on PET-MAD alone, about three times as hard and from another seed. In rev-vdW-DF2 its top was over 0.1 eV lower (about 14% of a typical barrier) in 24, and that much higher in 11. Only 10 of the lower ones were converged saddles that lead to the products, and those were at most 0.5 eV lower.", "As a test of the program alone, VASP made r²SCAN+rVV10 single points on the same structures for 1099 steps of smaller fragments without spin. Its barriers differed from our DFT code's by a mean 0.004 eV (0.6% of their mean size), and by at most 0.03."], "outcome": "The top is a saddle that was converged on DFT's forces, with a negative curvature along its mode. DFT relaxations from its two sides gave the structures before and after it. Those could stop at 0.05 eV/Å, so either may be a shelf and no true minimum.", "top_above_the_reactants_eV": {"rev-vdW-DF2": 1.99, "r²SCAN+rVV10": 2.01, "optB88-vdW": 1.88, "RPBE": 1.8, "range": "0.21 eV, 11% of their mean size (0.13 eV without RPBE)"}, "reaction_energy_eV": {"rev-vdW-DF2": 1.28, "r²SCAN+rVV10": 1.2, "optB88-vdW": 1.21, "RPBE": 0.48, "range": "0.80 eV, 77% of their mean size (0.08 eV without RPBE)", "signs": "agree"}, "rates": {"about": "By transition-state theory, at kT/h over the highest in free energy of the top and the two sides, with no tunnelling, diffusion or count of equivalent paths. Where two fragments meet, a constant is per site, and is to be multiplied by both coverages. The adsorbate's atoms vibrate harmonically on a rigid slab, with imaginary modes and those under 50 cm⁻¹ raised to that, which understates the entropy of what is loosely bound.", "°C": [200, 300, 400], "forward": {"rev-vdW-DF2_zero_point_change_to_the_top_eV": -0.02, "rev-vdW-DF2_prefactor_over_the_top_at_300_°C_per_s": "1.4e+13", "log10_rate_constant_per_s": {"rev-vdW-DF2": [-7.9, -4.2, -1.6], "r²SCAN+rVV10": [-8.1, -4.4, -1.7], "optB88-vdW": [-6.7, -3.2, -0.7], "RPBE": [-5.8, -2.5, -0.1], "range": [2.3, 1.9, 1.6], "range_without_RPBE": [1.4, 1.2, 1.0]}}, "backward": {"rev-vdW-DF2_zero_point_change_to_the_top_eV": 0.05, "rev-vdW-DF2_prefactor_over_the_top_at_300_°C_per_s": "1.7e+11", "log10_rate_constant_per_s": {"rev-vdW-DF2": [3.2, 4.6, 5.5], "r²SCAN+rVV10": [2.2, 3.7, 4.8], "optB88-vdW": [3.7, 5.0, 5.9], "RPBE": [-3.2, -0.7, 1.0], "range": [6.9, 5.7, 4.9], "range_without_RPBE": [1.5, 1.3, 1.1]}}}, "in_rev-vdW-DF2": {"apart": {"Ta(CH3)3Cl2*": "Ta to 3 Si and 3 Ta; C to 1 Si; C to 1 Ta; H to 1 Ta; Cl to 1 Ta (×2)", "SiI3*": "Si to 1 Ta; I to 1 Si and 1 Ta", "Ta(CH3)3Cl*": "Ta to 5 Si and 2 Ta; C to 1 Ta; H to 1 Ta; Cl to 1 Si", "SiClI3*": "I to 1 Si and 1 Ta"}, "along_the_path": {"before": {"eV_against_the_top_on_the_structures_mesh": -1.54, "parting_Ta1–Cl14_Å": 2.54, "forming_Cl14–Si17_Å": 3.0, "bonded": "Ta to 3 Si and 3 Ta; C to 1 Si; C to 1 Ta; H to 1 Ta; Cl to 1 Ta (×2); Si to 1 Si; I to 1 Si and 1 Ta"}, "top": {"eV_against_the_top_on_the_structures_mesh": 0.0, "parting_Ta1–Cl14_Å": 3.34, "forming_Cl14–Si17_Å": 2.23, "bonded": "Ta to 3 Si and 3 Ta; C to 1 Si; C to 1 Ta; H to 1 Ta; Cl to 1 Ta (×2)"}, "after": {"eV_against_the_top_on_the_structures_mesh": -0.58, "parting_Ta1–Cl14_Å": 4.88, "forming_Cl14–Si17_Å": 2.06, "bonded": "Ta to 3 Si and 2 Ta; C to 1 Si; C to 1 Ta; H to 1 Ta; Cl to 1 Ta"}}, "at_the_top": {"bonds_to_the_slab_Å": {"Ta1–Si(s)": [2.5, 2.58, 3.05], "Ta1–Ta(s)": [2.98, 3.14, 3.58], "C2–Si(s)": [1.94], "C6–Ta(s)": [2.45], "H7–Ta(s)": [2.11], "Cl14–Ta(s)": [2.88], "Cl15–Ta(s)": [2.64]}, "own_bonds_Å": {"Ta1–C2": 2.69, "Ta1–C6": 2.25, "Ta1–C10": 2.25, "Ta1–Cl15": 2.52, "Cl14–Si17": 2.23, "I16–Si17": 2.48, "Si17–I18": 2.5, "Si17–I19": 2.52}, "bader_charge_e": -0.93, "bader_charges_e": {"Ta1": 1.51, "C2": -0.73, "C6": -0.53, "C10": -0.41, "Cl14": -0.7, "Cl15": -0.61, "I16": -0.38, "Si17": 1.47, "I18": -0.35, "I19": -0.33}, "work_function_eV": {"clean": 4.95, "with_it": 4.75}, "d_band_centre_of_the_bonded_atoms_when_clean_eV": 0.61, "largest_move_of_a_slab_atom_Å": 0.38, "wavenumbers_cm-1": "100i 8 16 21 38 44 51 66 71 84 96 102 107 127 134 153 160 172 183 201 226 231 245 266 314 336 341 350 371 396 432 460 492 604 645 680 687 713 736 1186 1240 1269 1286 1349 1384 1392 1399 1419 2572 2855 2911 2936 2957 2979 2999 3011 3033", "structure_Å": "Ta1 0.00 0.00 1.14; C2 -2.32 1.30 1.52; H3 -3.36 0.93 1.53; H4 -1.81 0.74 2.33; H5 -2.27 2.36 1.81; C6 2.12 -0.39 1.77; H7 3.11 -0.67 1.28; H8 2.39 0.52 2.33; H9 1.99 -1.24 2.46; C10 -0.17 -0.29 3.36; H11 -1.14 -0.09 3.84; H12 0.04 -1.36 3.52; H13 0.59 0.29 3.91; Cl14 -2.72 -1.87 1.70; Cl15 0.60 2.40 1.59; I16 -3.49 -2.41 5.12; Si17 -4.55 -2.35 2.88; I18 -6.11 -0.39 2.88; I19 -5.78 -4.54 2.69; Si(s) 0.02 -0.36 -1.89; Ta(s) -2.34 -1.47 -1.13; Ta(s) 0.82 2.12 -1.03; Ta(s) 2.26 -0.75 -0.65; Si(s) -1.74 1.21 -0.32; Si(s) -0.05 -2.28 0.12"}}, "notes": ["SiClI3* is taken as it lands from the gas, with no full bond from its Si to the slab. A form with one may be much lower, and may be the one in which it lands on another face.", "Whatever has over nine atoms other than H is in a wider cell than the rest. Each energy is taken against its own cell's clean slab."], "run_times": ["a search for a fragment's poses with the learned potential PET-MAD (131 atoms): 1,761 s on 16 vCPUs (Intel Xeon).", "a search for a step's saddles with the learned potential PET-MAD (135 atoms): 2,564 s on 16 vCPUs (Intel Xeon).", "rev-vdW-DF2 search for a saddle and its ends in our DFT code, with the learned potential PET-MAD choosing the steps, 2 runs (135 atoms): 5,014 to 5,855 s each on 16 vCPUs (AMD EPYC, Intel Xeon).", "rev-vdW-DF2 relaxation of a slab in our DFT code (116 atoms): 125 s on 16 vCPUs (AMD EPYC).", "rev-vdW-DF2 single point on a slab in our DFT code, with a search for lower electronic states, 3 runs (116 to 135 atoms): 71 to 718 s each on 16 vCPUs (AMD EPYC, Intel Xeon).", "r²SCAN+rVV10 single point on a slab in our DFT code, with a search for lower electronic states, 2 runs (116 to 135 atoms): 283 to 560 s each on 16 vCPUs (AMD EPYC, Intel Xeon).", "optB88-vdW single point on a slab in our DFT code, with a search for lower electronic states, 2 runs (116 to 135 atoms): 76 to 138 s each on 16 vCPUs (Intel Xeon).", "RPBE single point on a slab in our DFT code, with a search for lower electronic states, 2 runs (116 to 135 atoms): 64 to 70 s each on 16 vCPUs (AMD EPYC).", "searches for saddles and their ends with a learned potential, and not DFT (135 atoms): 28 s on one shared H100.", "rev-vdW-DF2 force constants of an adsorbate by finite differences in our DFT code, 4 runs (135 atoms): 1,196 to 4,944 s each on 16 vCPUs (AMD EPYC, Intel Xeon)."]}